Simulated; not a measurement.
{"formula": "LaMgAuSi2", "space_group": "I-4m2", "property": "Mössbauer parameters", "of": {"nucleus": "197Au"}, "method": {"name": "r²SCAN", "program": "dft", "known_error": "Those of linear gold(I) were 11 to 38% too small, and those of square-planar gold(III) up to 1.9 mm/s off, most of all where the measured one is near zero."}, "notes": ["Spin–orbit coupling is left out, which can move the gradients at and beside Au. In our tests it moved some heavy elements' by next to nothing, and Bi's in Bi₂Se₃ by over half.", "The line was fitted to shifts from −1.47 to +2.45 mm/s, so one outside that range may be further off."], "values": {"sites": {"Au": {"isomer_shift_mm_per_s": null, "quadrupole_splitting_mm_per_s": -0.34, "Vzz_1e21_V_per_m2": -3.17, "asymmetry": 0, "Vzz_axis": "along c"}}}, "structure": {"cell": {"a": 4.304, "c": 10.774}, "sites": [["La", "2a", 0, 0, 0], ["Mg", "2c", 0, 0.5, 0.25], ["Au", "2d", 0, 0.5, 0.75], ["Si", "4e", 0, 0, 0.3908]], "relaxed_in": "r²SCAN", "starting_structure": "a calculated one from the Open Quantum Materials Database"}, "ground_state": {"method": "r²SCAN", "program": "dft", "energy_above_hull_meV_per_atom": 35, "magnetic_order": "none"}, "notes_on_the_results": {"notes": ["The parameters are for atoms at rest. Velocities are for the γ ray of 77.3 keV. The splitting has the sign of eQVzz, for the ground level's tabulated quadrupole moment Q of +547 mb (Stone, IAEA, INDC(NDS)-0833, 2021).", "At Au the isomer shift comes out as +2.77 mm/s.", "By Löwdin's projections in the DFT code, Au's d orbitals hold 9.59 electrons, and dxy + dx²−y² − (dxz + dyz)/2 − dz² is +0.03, with z along the axis of Vzz. These counts move charge from anions to cations, so they compare only between sites with like neighbours, and to about 0.03 electron. A positive imbalance makes Vzz more positive, but uneven p orbitals, which aren't counted, often outweigh it.", "The isomer shift is against a source in Pt, from the density at the nucleus by a straight line that is fitted to the measured shifts of 12 sites. It misses those by nearly a fifth of their range, so the shift isn't given as a value."]}, "run_times": {"this_property": ["r²SCAN single point with electric field gradients (5 atoms, 4,000 k-points): 31 s on 4 vCPUs (Intel Xeon).", "r²SCAN single point with electric field gradients on a coarser k-mesh as a check (5 atoms, 1,944 k-points): 12 s on 4 vCPUs (AMD EPYC).", "r²SCAN single point (5 atoms, 864 k-points): 20 s on 4 vCPUs (Intel Xeon).", "Together these used 4.2 vCPU-minutes."]}}